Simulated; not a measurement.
{"formula": "Hf2Pd2In", "space_group": "P4/mbm", "property": "orbital make-up of the electronic states", "method": {"name": "r²SCAN, with Löwdin's projections of the states", "program": "our DFT code", "known_error": "In our tests on 61 crystals, our DFT code and VASP agreed within 0.05 eV on a centre and 1 point on a share nine times in ten, but another choice of orbitals often changes a share by 10 to 60% of itself, and typically moves a centre by 0.1 eV, or by 0.3 for an early metal's d and 0.7 for a metal's p."}, "notes": ["Our DFT code projects the states on free atoms' orbitals, made orthogonal by Löwdin's method, and our own script averages over energy, so counts and shares are approximate.", "A shell's centre is the mean energy of the middle 80% of its filled states, over all its element's atoms, and its marks are the means around their 10% and 90% points. Its count includes its share of the bonds, so a formally empty shell has one too.", "Energies are from the Fermi level, and states are counted down to −12 eV, or −17 for Hf 5d, In 5s and In 5p. A shell may have gaps between its marks, so its centre is a mean and needn't be a level. Weight in a distant band can pull a mark far out, and the centre too.", "Densities of states are of both spins, and are converged to about 5%, except beside narrow peaks and in dips. Those at the Fermi level are averaged over about 0.1 eV, so beside a steep edge they take in its tail.", "The rest of the states lies in shells that aren't named, such as most elements' outer s, or in no orbital, as between the atoms. Most metals' empty p shells aren't projected on, so their neighbours' counts and shares take in part of that weight.", "These states are calculated without spin–orbit coupling, which would split Hf 5d and In 5p.", "The remaining notes are on the crystal's structure and ground state.", "A real form can lie above another if it is made at high pressure or temperature. DFT can also misrank two forms, as r²SCAN puts rutile above anatase, and hcp Co above bcc."], "values": {"filled_shells": {"Hf 5d": {"electrons_per_atom": 2.9, "centre_eV": -2.67, "lower_mark_eV": -5.5, "upper_mark_eV": -0.4}, "Pd 4d": {"electrons_per_atom": 9.1, "centre_eV": -4.13, "lower_mark_eV": -5.3, "upper_mark_eV": -2.7}, "In 5s": {"electrons_per_atom": 1.1, "centre_eV": -6.13, "lower_mark_eV": -8.2, "upper_mark_eV": -2.2}, "In 5p": {"electrons_per_atom": 2.5, "centre_eV": -2.92, "lower_mark_eV": -6.2, "upper_mark_eV": -0.6}}, "states_at_the_fermi_level_per_eV_per_atom": 0.47, "mean_states_per_eV_per_atom_in_ranges_from_the_fermi_level": {"−1.5 to 0 eV": 0.57, "−0.3 to 0 eV": 0.46, "0 to 0.3 eV": 0.45, "0 to 1.5 eV": 0.55}, "shares_at_the_fermi_level_percent": {"Hf 5d": 60, "Pd 4d": 12, "In 5p": 12, "In 5s": 1, "the rest": 16}, "states_at_the_fermi_level_per_eV_per_atom_of_its_element": {"Hf 5d": 0.7, "Pd 4d": 0.14, "In 5s": 0.022, "In 5p": 0.27}}, "structure": {"cell": {"a": 7.501, "c": 3.365}, "sites": [["Hf", "4g", 0.1667, 0.6667, 0], ["Pd", "4h", 0.3704, 0.8704, 0.5], ["In", "2b", 0, 0, 0.5]], "relaxed_in": "r²SCAN", "starting_structure": "a calculated one from the Materials Project"}, "ground_state": {"method": "r²SCAN", "program": "our DFT code", "energy_above_hull_meV_per_atom": 10, "magnetic_order": "none"}, "notes_on_the_results": {"notes": ["Within 1.5 eV of the Fermi level the density of states, per eV and atom and averaged over about 0.1 eV, is highest (1.08) at +1.10 eV. It stays above half of that from +0.93 to +1.33 eV. Within 1.5 eV of the Fermi level it is lowest (0.37) at +0.75 eV.", "The remaining notes are on the crystal's structure and ground state.", "The crystal lies 10 meV per atom above another structure of this formula, one from the Materials Project in space group P4_2/mnm."]}, "run_times": {"this_property": ["Our DFT code, r²SCAN single point with density of states (10 atoms, 275 k-points, 1,620-point k-mesh for the density of states): 18 s on 16 vCPUs (AMD EPYC)."]}}